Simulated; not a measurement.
{"formula": "Ge4Se3S", "space_group": "P-1", "property": "point defect", "of": {"defect": "Cr on Ge's site", "site": ["Ge", "2i", 0.2415, 0.6162, 0.6207]}, "method": {"name": "DD-RSH-CAM supercell at one k-point, with the atoms relaxed from where r²SCAN+rVV10 left them after a search in PBEsol, and corrected for its size, with r²SCAN+rVV10's changes of energy in a larger supercell of 144 atoms", "program": "VASP 6.6.1, with our DFT code for the band gap and the permittivities, and pydefect 0.10.1 for the correction", "known_error": "Only four levels of V to Ni in semiconductors were checked, which were 0.5 eV from measured ones on average and up to 1.2; those tests had no larger supercell and no relaxation in the hybrid. This method failed a later check on 3d metals on a host atom's site, though it would have passed without the cases in Ge. It missed 4 of 13 measured levels, and we allowed at most a fifth. With each missed one put at a band edge, it was off by 27% of the gap on average, and a guess of mid-gap by 28%. That leaves out 32 more, which it hadn't settled or hadn't been run for. Of the 8 in hosts other than Ge it missed 1, and was off by 19%, against that guess's 23%."}, "notes": ["Where Cr has a partly filled d or f shell, its levels are less sure, since its starting structures and spins come from semilocal functionals, and a hybrid too can misplace such a shell.", "Only the nearest neighbours are listed, so longer bonds may be left out. An element's sites are numbered in the order in which the structure lists them.", "The remaining notes are on the crystal's structure and ground state.", "The gap in r²SCAN+rVV10 is typically 20 to 30% too narrow, by our tests."], "structure": {"cell": {"a": 5.877, "b": 5.877, "c": 11.481, "alpha": 101.78, "beta": 102.24, "gamma": 100.62}, "sites": [["Ge", "2i", 0.1279, 0.2457, 0.1247], ["Ge", "2i", 0.2415, 0.6162, 0.6207], ["Ge", "2i", 0.244, 0.8698, 0.3799], ["Ge", "2i", 0.3624, 0.255, 0.8678], ["Se", "2i", 0.2074, 0.6968, 0.1511], ["Se", "2i", 0.2975, 0.8065, 0.8499], ["Se", "2i", 0.3034, 0.2988, 0.3547], ["S", "2i", 0.1889, 0.2113, 0.6501]], "relaxed_in": "r²SCAN+rVV10", "starting_structure": "an ordered model of a disordered alloy, made by putting other elements into a structure from the Materials Project or the Crystallography Open Database and relaxing it with the learned potential PET-OMat"}, "values": {"host_band_gap_eV": 1.45, "stable_charges": [0], "transition_levels": []}, "ground_state": {"method": "r²SCAN+rVV10", "program": "our DFT code", "energy_above_hull_meV_per_atom": 31, "magnetic_order": "none"}, "notes_on_the_results": {"notes": ["Charges from +4 to −2 were calculated, in a supercell of 64 atoms whose images lie 11.8 Å apart. There, at one mean-value k-point, away from Γ, VASP relaxed 138 defect structures with PBEsol, and then, with r²SCAN+rVV10, the best at each charge that the defect held. A relaxation stops, often at its first step in the second functional, once it is predicted to gain under 4 meV more in the first or 8 meV in the second, and that gain is counted. One that runs out of steps may have up to 50 meV left. The size correction (after Kumagai and Oba) uses a static permittivity of 17 to 22 by axis. Each of three sites of Ge had its own search through the charges. The numbers here are for the site Ge2, on which the defect costs least in r²SCAN+rVV10, to within 0.05 eV, at a charge of 0. Of the four sites that Ge has, only three were calculated.", "VASP then relaxed the perfect cell and eight of the defect's structures in DD-RSH-CAM, on the same lattice but without dispersion forces. The perfect cell's atoms moved by up to 0.03 Å, which gained 0.08 eV, and the defect's structures were given the same moves beforehand. The valence-band top is the perfect cell's highest level, moved by r²SCAN's step from its k-point to the true top. The gap of 1.45 eV is DD-RSH-CAM's by our DFT code on r²SCAN's structure, plus the 0.04 eV by which relaxing widened it at the cell's k-point. DD-RSH-CAM's share of exact exchange falls from 100% at short range to 8% at long range, which is the inverse of the crystal's electronic permittivity, and is half way between at 0.4 Å.", "With r²SCAN+rVV10, VASP also relaxed the states that are stable or nearly so in a larger supercell, of 144 atoms whose images lie 15.6 Å apart, and corrected them likewise. That changed their energies by −0.05 eV at +1, −0.04 eV at 0, −0.07 eV at −1 and −0.08 eV at −2. DD-RSH-CAM wasn't run in that cell, and its energies at those charges are given the same changes.", "The defect is neutral at every Fermi level, with no level found in the gap. No positive state was found to be stable in the gap. No negative state was found to be stable in the gap (though the crossing (0/−2) lies only 0.05 eV inside the conduction band).", "Counting from the valence-band top, the study from r²SCAN+rVV10's energies, in HSE06's gap of 1.5 eV, has (+1/0) at 0.24 eV; (0/−1) at 1.14 eV. That puts (+1/0) 1.21 eV and (0/−1) 0.31 eV below HSE06's conduction-band bottom.", "At a charge of 0, with four unpaired electrons and 94% of the atoms' spin on one Cr, it has 1 S at 2.45 Å and 3 Se at 2.58 to 2.66 Å, where Ge had 1 S at 2.43 Å and 2 Se at 2.55 Å, and lies 0.7 Å off the site.", "In DD-RSH-CAM some of the charge is in a band at a charge of +4, +2, +1 and −1, so those are left out.", "The defect's own relaxation in DD-RSH-CAM gained 0.08 eV at 0 and 0.12 eV at −2.", "The levels on the other sites are only for information, and are from r²SCAN+rVV10's energies in the first supercell, counted from HSE06's valence-band top. On Ge1 it costs 0.29 eV more in mid-gap, and has (+1/0) at 0.28 eV; (0/−1) at 1.15 eV. On Ge3 it costs 0.08 eV more in mid-gap, and has (+1/0) at 0.18 eV; (0/−1) at 1.16 eV; (−1/−2) at 1.31 eV, though not all of that is settled.", "These further numbers aren't settled. A state at a charge of −1 isn't counted, since some of the charge is in a band. A state at a charge of +4 isn't counted, since in the hybrid even the atoms far from the defect moved a long way, and some of the charge is in a band. If they are counted, then by DD-RSH-CAM's own states, at +4, +2, +1, 0, −1 and −2, (0/−1) lies 0.01 eV below the conduction-band bottom, and the uncounted state at a charge of +4 misses being stable by 3.72 eV. The energy of so spread an electron depends on the cell. At its one k-point, the perfect crystal's lowest empty level lies 0.14 eV above the conduction-band bottom, and the electron gains up to 0.13 eV by exchange with itself. The energy of so spread a hole depends on the cell. At its one k-point, the perfect crystal's highest filled level lies 0.19 eV below the valence-band top, and the hole gains up to 0.13 eV by exchange with itself.", "The functionals r²SCAN+rVV10, HSE06 and DD-RSH-CAM disagree on whether this defect can turn positive (a donor level) or negative (an acceptor level): in r²SCAN+rVV10 it is stable at a charge of +1, 0 and −1; in HSE06 at 0 and −1; in DD-RSH-CAM at 0. A level counts here however deep it is, and needn't dope the crystal. The one level that can be compared is (0/−1): r²SCAN+rVV10 and HSE06 put it 79% and 93% of the way up their gaps, and differ by 14% of the gap. These results aren't independent: each hybrid starts from r²SCAN+rVV10's structures and spins and tries no other charge, and r²SCAN+rVV10 takes HSE06's band edges."]}, "run_times": {"this_property": ["Our DFT code, r²SCAN DFPT permittivity and Born charges with their ground state (16 atoms, 84 k-points, 216-point k-mesh for the density and further k-points of its own for the field's response): 14 s on one H100 GPU.", "Our DFT code, RPA@r²SCAN dielectric matrix at one q-point with its ground state (16 atoms, 2 k-points, 1,537 empty bands, 150 eV screening cutoff): 32 s on 16 vCPUs (AMD EPYC).", "Our DFT code, DD-RSH-CAM single point (16 atoms, 60 k-points): 3.9 min on 32 vCPUs (AMD EPYC).", "Our DFT code, DD-RSH-CAM's screened stand-in single point with band energies (16 atoms, 60 k-points, bands at 9 k-points): 11 min on 32 vCPUs (Intel Xeon).", "Our DFT code, r²SCAN single point (16 atoms, 32 k-points): 13 s on 4 vCPUs (AMD EPYC).", "Our DFT code, r²SCAN single point (16 atoms, 140 k-points): 18 s on 16 vCPUs (AMD EPYC).", "Our DFT code, r²SCAN single point with band energies, 3 runs (16 atoms): from 8 s (60 k-points, bands at 4 k-points) to 20 s (32 k-points, bands at 133 k-points) on 16 vCPUs (AMD EPYC), summing to 41 s.", "Our DFT code, r²SCAN single point with band energies (16 atoms, 32 k-points, bands at 15 k-points): 17 s on 4 vCPUs (AMD EPYC).", "Our DFT code, HSE06 single point with band energies (16 atoms, 60 k-points, bands at 9 k-points): 6.8 min on 32 vCPUs (AMD EPYC).", "Our DFT code, r²SCAN DFPT Γ-point phonons, permittivity and Born charges with their ground state (16 atoms, 84 k-points, 216-point k-mesh for the density and further k-points of its own for the field's response): 7.6 min on 16 vCPUs (AMD EPYC).", "pydefect, finite-size charge corrections, 145 runs: 1 to 4 s each on 4 vCPUs (AMD EPYC), summing to 6.3 min.", "Its runs, timed or not, include those on the perfect crystal, and the semilocal search for the defect's structures."]}}